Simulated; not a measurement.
{"material": "amorphous SiO₂/largely crystalline HfO₂ with an oxide layer of 50% Ac and 50% P", "family": "dipole layers between amorphous silica and largely crystalline hafnia", "design": {"dopant": "P", "codopant": "Ac", "share": 50}, "added_cations_1e14_per_cm2": {"Ac": 3.63, "P": 3.63}, "method": "Learned potentials made this structure. NEP89 quenched the two films, and PET-MAD relaxed them, and then, with every mass set to 25 u, melted the middle of the stack at 5000 K, held it at 3200 K for 4.5 ps, cooled it to 1400 K in 9 ps and then to 100 K, and relaxed it. r²SCAN at 500 eV (PAW, Γ point, dipole correction) then relaxed it for up to 12 steps, towards 0.12 eV/Å. Atoms tagged 0 stayed where the potentials put them, and those tagged 2 moved as one body. The undoped stacks' and crystalline oxides' values were calculated beforehand in the DFT code, with the same PAW files. A threshold shift is the vacuum step of a blank, which is the same stack with a layer of HfO₂, less this stack's. In trials with P alone, no chain of bonds joined the silica to the hafnia in 3 of 16 cells. The shift of such a cell is that of two separate faces with the oxide between them, and not of a bonded gate stack.", "check_against_measurements": "This method missed its check: for six elements, differences between mean shifts were 0.32 V off, where 0.25 was allowed and predicting no change gives 0.44. That supports a large change's direction, and not its size. The other quantities are unchecked. No measured shift was compared for Ac. No measured shift was compared for P.", "limits": "There is no silicon channel, gate metal or fixed charge, and the layer was put at the interface by hand. The potentials have no explicit long-range electrostatics. PET-MAD's energies favour large dipoles more than r²SCAN's do, so it probably exaggerates differences between layers. The slab's free faces can set its gap. The melt's height is fixed by an assumed volume for each oxide, which the added thickness mostly repeats.", "note": "This is one small glass. Its step scatters from glass to glass by 0.6 to 1.2 V, depending on the layer, so only the mean of many is a prediction. A state's shares are as the DFT code divides it among the atoms, and another division would give other shares.", "zero_of_the_shifts": "The blank only adds HfO₂ to HfO₂, which should shift nothing, yet its vacuum step lies 0.26 ± 0.05 V from that of the stack with no layer, for an unknown cause. So the zero of these shifts is unsure by about that much, and those from the blank were mostly more negative than the measured ones.", "threshold_shift_of_all_cells_V": {"mean": -0.328, "standard_error": 0.091, "cells": 127, "mean_from_the_stack_with_no_layer": -0.067}, "r2SCAN": {"vacuum_step_hafnia_less_silica_eV": 0.314, "slab_gap_eV": 2.626, "highest_filled_state_shares": {"O": 0.92, "Si": 0.0, "Hf": 0.07, "P": 0.0, "Ac": 0.0}, "lowest_empty_state_shares": {"O": 0.54, "Si": 0.46, "Hf": 0.0, "P": 0.0, "Ac": 0.0}, "threshold_shift_V": -1.958, "largest_force_left_eV_per_angstrom": 0.359, "dopants": {"Ac": {"effective_coordination_number": 5.37, "oxygen_bond_angstrom": 2.512, "share_of_its_oxygens_on_Si": 0.24, "share_of_its_oxygens_on_Hf": 0.41}, "P": {"effective_coordination_number": 3.9, "oxygen_bond_angstrom": 1.541, "share_of_its_oxygens_on_Si": 0.0, "share_of_its_oxygens_on_Hf": 0.56}}, "Si_O_Si_bridges": 45, "oxygens_on_one_Si": 5, "O_O_bonds": 0}, "structure_from_the_learned_potentials": {"cell_angstrom": [10.5, 10.5, 30.0], "elements": "O Si Si O O Si Si O O Si O O Si O O O O O Si O O O O O O O O O Si O O Si O O O Si Si O O O Si O O O Si O O Si O O Si Si Si O Si O O O O Si O O Si Si Si O Si Si O O O O O O Hf O Hf Hf O O O O Hf Hf O Hf O O O O O O Hf Hf O O Hf Hf O O Hf O O Hf Hf O O O O Hf Hf O O Hf O O Hf O O O O O Hf O O Hf O Hf O Hf O O O O Hf O O O Hf O O O O Hf O O O O P Ac O O O Ac O O O O O P O Ac Ac O P P O O", "tags": "011101000001011010001111010101010000000011110111101000111001010111011001112211222121221112221211221122122221111211211122121212111222221211221121111111111111111111111111", "positions_angstrom": [[0.079, 10.281, 7.67], [8.229, 1.893, 10.939], [6.976, 5.79, 11.002], [9.095, 2.35, 12.201], [1.404, 2.57, 7.466], [6.738, 3.397, 9.082], [5.028, 10.358, 7.034], [2.867, 2.865, 5.356], [10.083, 4.404, 7.69], [9.795, 4.608, 6.078], [2.537, 8.238, 8.438], [8.138, 2.993, 9.773], [1.362, 2.436, 5.844], [8.989, 8.89, 11.935], [4.601, 0.222, 10.97], [9.0, 10.304, 5.511], [3.755, 2.572, 11.22], [5.268, 10.115, 8.613], [1.043, 3.939, 8.266], [8.203, 4.44, 5.727], [7.815, 7.045, 10.375], [5.513, 6.23, 11.603], [1.246, 1.887, 11.812], [9.07, 9.013, 9.237], [4.459, 1.349, 6.73], [6.722, 2.337, 15.533], [0.972, 0.906, 5.454], [4.502, 8.163, 10.221], [0.024, 10.211, 6.032], [0.568, 6.218, 13.138], [4.045, 9.175, 6.501], [5.126, 1.755, 10.904], [6.815, 3.069, 7.51], [0.403, 8.743, 5.511], [2.076, 5.134, 7.871], [9.358, 0.05, 8.722], [3.682, 5.298, 8.093], [0.218, 3.483, 5.318], [10.279, 6.094, 5.628], [7.656, 1.917, 5.391], [4.165, 6.722, 10.887], [2.253, 4.281, 12.298], [7.837, 5.269, 12.249], [1.424, 3.582, 9.818], [0.621, 7.326, 6.251], [3.768, 5.664, 9.69], [5.016, 1.126, 14.073], [5.29, 9.555, 10.119], [6.824, 9.43, 10.586], [2.228, 7.192, 6.04], [9.97, 9.303, 13.176], [4.264, 2.882, 6.202], [7.805, 0.562, 6.256], [8.265, 0.832, 7.801], [0.011, 1.911, 12.862], [5.508, 2.43, 9.477], [6.563, 4.908, 9.662], [6.435, 10.212, 6.252], [4.238, 3.925, 7.459], [1.346, 7.227, 12.169], [4.31, 6.599, 7.339], [0.844, 7.278, 10.498], [3.308, 7.849, 7.049], [2.198, 3.106, 11.242], [1.184, 7.645, 9.027], [9.232, 0.787, 10.177], [7.058, 3.302, 5.939], [8.192, 8.592, 10.559], [2.934, 6.984, 11.931], [5.545, 3.432, 5.322], [0.199, 7.421, 7.836], [6.693, 1.67, 11.515], [7.692, 7.938, 17.353], [4.794, 5.429, 19.007], [4.349, 3.717, 23.157], [0.467, 3.72, 24.631], [5.634, 8.903, 20.576], [5.046, 0.075, 18.003], [5.764, 5.472, 22.674], [3.235, 5.467, 22.869], [2.909, 0.216, 24.679], [9.719, 0.074, 21.026], [7.013, 1.966, 24.257], [0.909, 5.361, 20.663], [8.486, 5.468, 22.869], [7.014, 8.966, 24.257], [1.338, 1.955, 16.379], [4.869, 0.282, 20.997], [1.922, 7.141, 19.97], [8.158, 7.216, 24.681], [5.718, 3.72, 24.629], [5.762, 1.97, 22.672], [1.074, 1.975, 20.391], [1.764, 8.965, 24.258], [3.328, 0.664, 17.17], [1.771, 0.079, 20.409], [1.764, 5.466, 24.259], [4.35, 7.218, 23.158], [3.473, 3.148, 16.611], [10.044, 1.888, 18.976], [1.763, 1.966, 24.257], [0.468, 0.22, 24.63], [6.198, 7.933, 14.939], [9.601, 3.717, 23.157], [9.6, 7.219, 23.157], [0.467, 7.222, 24.633], [0.513, 1.971, 22.673], [4.663, 3.771, 21.078], [6.761, 9.927, 19.163], [8.741, 0.237, 19.174], [6.054, 5.538, 20.582], [3.236, 8.966, 22.869], [7.725, 5.427, 19.093], [8.571, 7.267, 18.992], [8.159, 0.216, 24.68], [4.342, 6.036, 14.643], [0.649, 8.959, 20.579], [7.09, 3.829, 20.825], [2.908, 7.214, 24.682], [3.235, 1.969, 22.868], [9.92, 7.075, 20.913], [8.485, 8.968, 22.869], [7.73, 9.187, 15.857], [2.91, 3.716, 24.682], [4.326, 8.846, 18.892], [9.599, 0.218, 23.156], [2.272, 2.309, 18.706], [5.755, 2.18, 20.626], [9.807, 8.967, 19.086], [4.349, 0.218, 23.156], [5.717, 0.222, 24.63], [0.515, 5.472, 22.674], [8.486, 1.968, 22.867], [5.717, 7.22, 24.632], [3.584, 6.948, 18.723], [0.514, 8.97, 22.673], [8.18, 3.407, 17.516], [7.649, 1.75, 19.901], [7.014, 5.466, 24.258], [5.764, 8.97, 22.674], [7.074, 7.471, 20.422], [9.916, 3.832, 21.004], [8.159, 3.716, 24.681], [8.612, 3.528, 19.489], [5.292, 1.92, 18.627], [0.228, 4.824, 18.699], [0.284, 4.9, 16.108], [7.489, 0.273, 14.404], [6.221, 1.021, 14.907], [2.298, 4.437, 14.56], [10.082, 6.841, 17.478], [0.193, 2.973, 14.058], [1.95, 3.754, 20.822], [5.841, 3.945, 17.182], [10.243, 0.383, 13.459], [6.638, 5.631, 15.576], [8.686, 0.044, 17.071], [5.984, 10.49, 16.223], [4.824, 6.948, 16.877], [2.586, 2.028, 17.243], [4.543, 7.18, 20.945], [9.474, 2.096, 16.114], [8.844, 5.944, 14.193], [2.055, 6.087, 17.441], [5.447, 6.681, 15.482], [0.552, 5.678, 17.426], [9.262, 8.555, 14.479], [0.936, 8.703, 12.721]]}, "structure_after_r2SCAN": {"cell_angstrom": [10.5, 10.5, 30.0], "elements": "O Si Si O O Si Si O O Si O O Si O O O O O Si O O O O O O O O O Si O O Si O O O Si Si O O O Si O O O Si O O Si O O Si Si Si O Si O O O O Si O O Si Si Si O Si Si O O O O O O Hf O Hf Hf O O O O Hf Hf O Hf O O O O O O Hf Hf O O Hf Hf O O Hf O O Hf Hf O O O O Hf Hf O O Hf O O Hf O O O O O Hf O O Hf O Hf O Hf O O O O Hf O O O Hf O O O O Hf O O O O P Ac O O O Ac O O O O O P O Ac Ac O P P O O", "tags": "011101000001011010001111010101010000000011110111101000111001010111011001112211222121221112221211221122122221111211211122121212111222221211221121111111111111111111111111", "positions_angstrom": [[0.079, 10.281, 7.67], [8.263, 1.916, 10.913], [7.023, 5.738, 10.897], [9.176, 2.358, 12.148], [1.404, 2.57, 7.466], [6.748, 3.418, 9.066], [5.028, 10.358, 7.034], [2.867, 2.865, 5.356], [10.083, 4.404, 7.69], [9.795, 4.608, 6.078], [2.537, 8.238, 8.438], [8.151, 3.009, 9.74], [1.362, 2.436, 5.844], [9.116, 8.918, 11.871], [4.668, 0.201, 10.971], [9.0, 10.304, 5.511], [3.802, 2.54, 11.218], [5.268, 10.115, 8.613], [1.043, 3.939, 8.266], [8.203, 4.44, 5.727], [7.89, 7.026, 10.399], [5.584, 6.174, 11.544], [1.301, 1.83, 11.678], [9.075, 9.016, 9.213], [4.459, 1.349, 6.73], [7.464, 2.183, 15.265], [0.972, 0.906, 5.454], [4.574, 8.13, 10.18], [0.024, 10.211, 6.032], [0.585, 6.153, 12.98], [4.045, 9.175, 6.501], [5.173, 1.738, 10.901], [6.815, 3.069, 7.51], [0.403, 8.743, 5.511], [2.076, 5.134, 7.871], [9.358, 0.05, 8.722], [3.682, 5.298, 8.093], [0.218, 3.483, 5.318], [10.279, 6.094, 5.628], [7.656, 1.917, 5.391], [4.234, 6.694, 10.864], [2.313, 4.243, 12.273], [7.869, 4.946, 11.969], [1.445, 3.59, 9.802], [0.621, 7.326, 6.251], [3.793, 5.64, 9.676], [5.409, 1.203, 14.127], [5.346, 9.529, 10.116], [6.882, 9.418, 10.564], [2.228, 7.192, 6.04], [10.13, 9.237, 13.115], [4.264, 2.882, 6.202], [7.805, 0.562, 6.256], [8.265, 0.832, 7.801], [0.1, 1.832, 12.755], [5.532, 2.447, 9.482], [6.581, 4.964, 9.494], [6.435, 10.212, 6.252], [4.238, 3.925, 7.459], [1.42, 7.18, 12.122], [4.31, 6.599, 7.339], [0.877, 7.23, 10.471], [3.308, 7.849, 7.049], [2.249, 3.092, 11.208], [1.192, 7.634, 9.021], [9.269, 0.819, 10.147], [7.058, 3.302, 5.939], [8.25, 8.574, 10.569], [3.009, 6.947, 11.89], [5.545, 3.432, 5.322], [0.199, 7.421, 7.836], [6.742, 1.679, 11.493], [8.1, 7.683, 17.204], [5.325, 5.173, 18.865], [4.942, 3.468, 22.957], [1.06, 3.47, 24.432], [6.157, 8.657, 20.369], [5.498, -0.077, 17.883], [6.357, 5.222, 22.474], [3.827, 5.217, 22.669], [3.502, -0.034, 24.48], [10.299, -0.144, 20.83], [7.605, 1.716, 24.058], [1.484, 5.098, 20.472], [9.079, 5.218, 22.67], [7.606, 8.716, 24.058], [2.084, 1.95, 15.878], [5.41, 0.043, 20.793], [2.457, 6.895, 19.782], [8.751, 6.966, 24.481], [6.31, 3.47, 24.43], [6.354, 1.72, 22.472], [1.578, 1.713, 20.158], [2.356, 8.715, 24.059], [3.838, 0.496, 16.92], [2.31, -0.166, 20.131], [2.356, 5.216, 24.06], [4.943, 6.968, 22.959], [4.135, 3.035, 16.506], [10.546, 1.614, 18.749], [2.356, 1.717, 24.058], [1.06, -0.03, 24.431], [6.434, 7.867, 14.887], [10.193, 3.467, 22.958], [10.192, 6.969, 22.958], [1.06, 6.972, 24.434], [1.105, 1.721, 22.474], [5.232, 3.533, 20.898], [7.263, 9.713, 18.989], [9.226, -0.026, 18.992], [6.616, 5.307, 20.397], [3.828, 8.716, 22.67], [8.226, 5.186, 18.906], [9.069, 7.035, 18.763], [8.752, -0.034, 24.48], [4.654, 5.99, 14.411], [1.186, 8.698, 20.369], [7.659, 3.596, 20.656], [3.501, 6.964, 24.482], [3.828, 1.719, 22.668], [10.496, 6.836, 20.757], [9.078, 8.718, 22.67], [8.082, 8.984, 15.719], [3.502, 3.466, 24.483], [4.854, 8.589, 18.672], [10.192, -0.032, 22.956], [2.621, 2.102, 18.348], [6.329, 1.957, 20.44], [10.301, 8.714, 18.921], [4.941, -0.032, 22.957], [6.31, -0.028, 24.43], [1.107, 5.222, 22.475], [9.078, 1.718, 22.668], [6.309, 6.971, 24.433], [4.13, 6.686, 18.531], [1.106, 8.721, 22.474], [8.802, 3.247, 17.325], [8.191, 1.536, 19.69], [7.607, 5.216, 24.059], [6.357, 8.72, 22.475], [7.615, 7.246, 20.243], [10.493, 3.551, 20.814], [8.752, 3.466, 24.482], [9.17, 3.306, 19.299], [5.789, 1.753, 18.474], [0.728, 4.588, 18.55], [0.767, 4.64, 15.997], [7.725, -0.037, 14.141], [6.702, 0.926, 14.774], [2.811, 4.278, 14.565], [10.607, 6.623, 17.346], [0.294, 2.911, 13.933], [2.508, 3.473, 20.56], [6.46, 3.834, 17.008], [10.395, 0.339, 13.369], [6.985, 5.472, 15.183], [9.132, -0.204, 16.93], [6.484, 10.472, 16.156], [5.27, 6.545, 16.719], [3.178, 1.899, 16.95], [5.086, 6.936, 20.761], [10.133, 1.801, 16.087], [9.171, 5.061, 13.886], [2.56, 5.83, 17.266], [5.803, 6.521, 15.263], [1.051, 5.449, 17.281], [9.564, 8.5, 14.432], [1.098, 8.687, 12.619]]}, "run_times": ["melt and quench of 2 cells with the learned potential PET-MAD, 64 runs (168 atoms): 2,144 to 7,727 s each on 4 vCPUs (AMD EPYC, Intel Xeon).", "r²SCAN relaxation, 127 runs (168 atoms): 392 to 2,006 s each on 16 vCPUs (AMD EPYC, Intel Xeon).", "HSE06 single point, 4 runs (168 atoms): 931 to 1,715 s each on 16 vCPUs (AMD EPYC, Intel Xeon)."]}